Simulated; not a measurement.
{"formula": "TaO(PO4)", "space_group": "Pnma", "property": "large polarons", "method": {"name": "r²SCAN, by Fröhlich's model and Feynman's solution of it, from the band masses, the Born charges and the vibrations at Γ", "program": "dft", "known_error": "In our tests on six simple semiconductors and halides, the electrons' coupling lay within 20% of the value that follows from measurements in five (listed by Devreese, arXiv:cond-mat/0004497) and was half of it in CuCl (whose measured phonon we took from memory), and holes, edges of d or f bands and compounds of Pb, Bi or Po weren't tested."}, "notes": ["Spin–orbit coupling is left out. Where an edge is made of the levels of Ta, other than s levels, it can change that carrier's mass severalfold, and the other values change with the mass.", "Masses are in electron masses, at the polar phonons' energy from each band edge, and α is the Fröhlich coupling. The model leaves out short-range forces, which can trap a carrier whatever its α.", "Here k is in the reciprocal vectors of the cell that is given.", "The remaining notes are on the crystal's structure and ground state.", "In a wide-gap oxide of Ti, V, Nb, Ta, Mo or W, the gap in r²SCAN is typically 0 to 15% below the measured edge of absorption, by our tests."], "caution": "Some of these results are doubtful; see the notes after them.", "values": {"electron_frohlich_coupling": null, "electron_polaron_binding_meV": null, "electron_polaron_mass_m_e": null, "hole_frohlich_coupling": null, "hole_polaron_binding_meV": null, "hole_polaron_mass_m_e": null, "mean_longitudinal_polar_phonon_meV": null}, "structure": {"cell": {"a": 11.329, "b": 5.366, "c": 6.721}, "sites": [["Ta", "4c", 0.0625, 0.25, 0.1684], ["P", "4c", 0.346, 0.25, 0.9724], ["O", "4a", 0, 0, 0], ["O", "4c", 0.215, 0.25, 0.0295], ["O", "4c", 0.4186, 0.25, 0.1647], ["O", "8d", 0.1278, 0.5155, 0.3533]], "relaxed_in": "r²SCAN", "starting_structure": "a calculated one from the Materials Project"}, "ground_state": {"method": "r²SCAN", "program": "dft", "energy_above_hull_meV_per_atom": 0, "magnetic_order": "none"}, "notes_on_the_results": {"notes": ["A vibration at Γ is imaginary, at 47i cm⁻¹, so the crystal would distort. That vibration's kinetic energy is 93% O.", "ε∞ is 3.41. What follows is for the undistorted crystal, and leaves out any vibration that stays imaginary with the long wave's own field. By the others, 1/ε∞ − 1/ε₀, as a mean over directions, is 0.227. The longitudinal polar modes that screen most lie between 42 and 154 meV. One mean stands for them only roughly. Of all this, only ε∞ counts as a value.", "Electrons, at Γ: the conductivity mass is 0.72, and α uses ⟨√m⟩² = 1.7. Summed over the polar modes, α is 3.88, and with a mean phonon of 85 meV the length √(ħ/2mω) is 5.1 Å. The polaron is bound by 349 meV, and its mass is 3.8. With the band's anisotropy, the coupling is taken to add to the polaron's mass as α = 5.59 would in a round band. By direction and band, the masses run from about 0.35 to 10 or more, so one mass stands for them only roughly. The polaron's mass is unsure, since at so strong a coupling it rises steeply with any error in α, and the carrier may trap itself. None of these numbers for the electrons counts as a value, since the crystal would distort.", "Holes, at the zone-boundary point k = (0.5, 0, 0.5): the conductivity mass is 2.1, and α uses ⟨√m⟩² = 4.1, over 2 bands. Summed over the polar modes, α is 5.95, and with a mean phonon of 85 meV the length √(ħ/2mω) is 3.3 Å. The polaron is bound by 566 meV, and its mass is 180. With the band's anisotropy, the coupling is taken to add to the polaron's mass as α = 9.45 would in a round band. The bands' mixing, which is left out, would make the polaron heavier. By direction and band, the masses run from about 0.96 to 50 or more, so one mass stands for them only roughly. The polaron's binding and mass are unsure, since so strongly coupled a carrier may well trap itself and hop, which a large polaron's model doesn't describe. None of these numbers for the holes counts as a value, since the crystal would distort, and since in r²SCAN another valley at Γ, or a flat stretch of the band, lies within 0.05 eV of their edge, and the model leaves that out.", "The remaining notes are on the crystal's structure and ground state.", "The crystal's relaxation began in space group P2_1/m with 28 atoms in the primitive cell, and ended within 0.03 Å of the higher symmetry of space group Pnma."]}, "run_times": {"this_property": ["r²SCAN DFPT Γ-point phonons, permittivity and Born charges with their ground state (28 atoms, 24 k-points, 192-point k-mesh for the field's response in a reduced basis): 13 min on 16 vCPUs (AMD EPYC).", "r²SCAN single point with band energies, 2 runs (28 atoms, 24 k-points, bands at 105 k-points): 20 to 23 s each on 16 vCPUs (AMD EPYC).", "r²SCAN single point with band energies, 2 runs (28 atoms, 24 k-points, bands at 5 k-points): 16 to 17 s each on 4 vCPUs (AMD EPYC).", "Together these used 3.8 vCPU-hours."]}}